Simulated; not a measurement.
{"formula": "CaTiO3", "space_group": "Pnma", "property": "point defect", "of": {"defect": "Ni on Ti's site"}, "method": {"name": "r²SCAN supercell at one k-point, searched from several starting structures in PBEsol, corrected for its size, and set against HSE06's band edges", "program": "VASP 6.6.1, with our DFT code for the band edges and the permittivity, and pydefect 0.10.1 for the correction", "known_error": "Twenty-nine levels of Ti to Cu, nearly all in tetrahedral semiconductors, were 0.2 eV from measured ones on average, but both in gaps of over 3.5 eV were 0.8 too high; formation energies were 0.5 eV off for Schottky and Frenkel pairs, nearly all in halides, and a like calculation of neutral oxygen vacancies was 0.8 eV off."}, "notes": ["Charges from +4 to −4 were calculated, in a supercell of 80 atoms whose images lie 10.7 Å apart. There, at one mean-value k-point, away from Γ, VASP relaxed 38 defect structures with PBEsol, and then, with r²SCAN, the best at each charge that the defect held. A relaxation stops, often at its first step in the second functional, once it is predicted to gain under 4 meV more in the first or 8 meV in the second, and that gain is counted. One that runs out of steps may have up to 50 meV left. The size correction (after Kumagai and Oba) uses a static permittivity taken as over 200. In our DFT code's perturbation theory with r²SCAN a polar vibration is imaginary, at 34i cm⁻¹, so the crystal has no static permittivity of its own, and that vibration is taken as real and very soft.", "Only the nearest neighbours are listed, so longer bonds may be left out.", "The remaining notes are on the crystal's structure and ground state.", "The gap in r²SCAN is typically 20 to 30% too narrow, by our tests."], "caution": "Some of these results are doubtful; see the notes after them.", "values": {"stable_charges": null, "transition_levels": null, "formation_energy_with_fermi_level_at_valence_band_top_eV": null, "formation_energy_with_fermi_level_in_mid_gap_eV": null}, "structure": {"cell": {"a": 5.451, "b": 7.624, "c": 5.362}, "sites": [["Ca", "4c", 0.042, 0.25, 0.4913], ["Ti", "4a", 0, 0, 0], ["O", "4c", 0.481, 0.25, 0.5768], ["O", "8d", 0.21, 0.5403, 0.7094]], "relaxed_in": "r²SCAN", "starting_structure": "a measured one from the Crystallography Open Database"}, "ground_state": {"method": "r²SCAN", "program": "our DFT code", "energy_above_hull_meV_per_atom": 0, "magnetic_order": "none"}, "notes_on_the_results": {"notes": ["By its imaginary polar vibration the perfect crystal would distort at 0 K, and these numbers are for the undistorted form.", "The band edges are HSE06's, by our DFT code, 3.9 eV apart. Aligned by the mean electrostatic potential, HSE06's valence-band top lies 0.67 eV below r²SCAN's, and its conduction-band bottom 0.44 eV above r²SCAN's, whose gap is 2.81 eV with the supercell's settings. Unless it is said below, a deep level stays put while those edges move, so its depth changes by that edge's shift.", "The defect's levels aren't settled, since at a charge of −4 a run didn't finish or didn't settle.", "The study goes on without counting those runs of the defect, so none of the numbers below is settled. That leaves no calculated state at a charge of −4, though one there may be stable. It may lie far lower, so any formation energy below may be far too high, and any charge beyond those that were calculated is a guess. As the Fermi level rises through the gap, the defect's charge goes from +3 to 0, then −2. (+3/0) lies 0.72 eV above the valence-band top and 3.21 eV below the conduction-band bottom. It takes more than one electron at once (negative U), and there the charge +2 lies 0.03 eV higher and +1 lies 0.72 eV higher. (0/−2) lies 1.87 eV above the valence-band top and 2.05 eV below the conduction-band bottom. It takes more than one electron at once, but there the charge −1 lies 0.03 eV higher, so near that a negative U isn't shown.", "At a charge of −2, with two unpaired electrons and 81% of the atoms' spin on one Ni, it has 6 O at 2.03 Å, where Ti had 6 O at 1.96 Å. At a charge of 0, it has 6 O at 1.90 Å, where Ti had 6 O at 1.96 Å. At a charge of +3, with one unpaired electron and 46% of the atoms' spin on one Ni and two O, it has 6 O at 1.79 to 1.92 Å, where Ti had 6 O at 1.96 Å, and one O atom has moved 0.8 Å off its site.", "Formation energy, not settled: 0.56 eV with the Fermi level in mid-gap (−1.42 eV at the valence-band top and −3.36 eV at the conduction-band bottom), under the conditions of growth that favour the defect most, with chemical potentials, counted from the elements at 0 K, of −1.23 eV for Ni and −8.57 eV for Ti, in equilibrium with O₂ gas at 1000 K and 1 bar, solid NiO from the Materials Project and solid Ca₂TiO₄ (structure by analogy). Where the energy is below zero, the defect would form until it had moved the Fermi level.", "At a charge of 0 the defect can capture an electron from the conduction-band bottom, which frees 2.02 eV. Its luminescence isn't settled, since its levels aren't, so these numbers are only for information. The atoms then move, by 1.3 amu^½ Å in mass-weighted distance, and give 0.90 eV to phonons, so the emission peaks at 1.12 eV. Of that relaxation, 0.34 eV is the correction for the cell's size, mostly for the ions' polarisation beyond it. The motion and its forces are only those within the cell. By the forces that set off that motion, the phonons' mean energy is 78 meV, and so the Huang–Rhys factor is 11. That makes the band 0.63 eV wide at half its height in the cold, and 0.66 eV at 300 K. The two states' parabolas cross 0.35 eV up, which is the classical barrier to capture without light. Any error in HSE06's gap passes into these energies. This capture is at the level (0/−1), 1.91 eV above the valence-band top and 2.02 eV below the conduction-band bottom. That isn't among the levels above, since the state at a charge of −1 misses being stable by 0.03 eV where it comes nearest. In that state, with one unpaired electron and 74% of the atoms' spin on one Ni, it has 6 O at 1.91 to 2.03 Å, where Ti had 6 O at 1.96 Å.", "At a charge of −4 at least one starting structure didn't settle, or rearranged the whole cell, and is left out. Where Ni has a partly filled d or f shell, its levels are less sure, since r²SCAN misplaces such a shell."]}, "run_times": {"this_property": ["Our DFT code, r²SCAN single point (20 atoms, 36 k-points): 8 s on 4 vCPUs (AMD EPYC).", "Our DFT code, HSE06 single point with band energies (20 atoms, 54 k-points, bands at 3 k-points): 67 s on 16 vCPUs (AMD EPYC).", "Our DFT code, r²SCAN single point with band energies (20 atoms, 96 k-points, bands at 4 k-points): 17 s on 4 vCPUs (AMD EPYC).", "Our DFT code, r²SCAN DFPT Γ-point phonons, permittivity and Born charges with their ground state (20 atoms, 72 k-points, further k-points of its own for the field's response): 75 s on 16 vCPUs (AMD EPYC).", "Our DFT code, r²SCAN DFPT Γ-point phonons with their ground state (20 atoms, 280 k-points): 2.1 min on 16 vCPUs (AMD EPYC).", "pydefect, finite-size charge corrections, 44 runs: 1 to 4 s each on 4 vCPUs, summing to 92 s.", "Its runs, timed or not, include those on the perfect crystal, and any on an element, but not those behind its hull of competing phases."]}}